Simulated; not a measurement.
{"material": "perovskite SrTiO₃ with 2 Y for Ti and 1 O vacancy in 4 formula units, in the lowest arrangement found, stress-free", "wanted": "its permittivity, soft modes and gap, as a capacitor's dielectric", "series": ["perovskite SrTiO₃ with n times 2 Y for Ti and 1 O vacancy, in the lowest arrangement found, stress-free: the share changes", "perovskite SrTiO₃ with 2 M for Ti and 1 O vacancy in 4 formula units, in the lowest arrangement found, stress-free: M changes"], "method": "Plane-wave PAW DFT in VASP 6.6.1 (a patched build, r10), at 0 K and without spin, in a neutral periodic cell, Sr₄Ti₂Y₂O₁₁. It has a cutoff of 600 eV, mostly the GW potentials, a correction for Pulay stress, and 16 k-points, moved a quarter of a step off Γ. The learned potential PET-MAD relaxed all 8 distinct arrangements of the added and missing atoms. It then searched for distortions from 178 shaken starts, and PBEsol relaxed its lowest 6 minima and went on from the lowest. The arrangements had two searches, of which the second and longer favoured symmetric ones, and replaced the first only if PBEsol put it 3 meV per formula unit lower. As the cell repeats, its added Y atoms form endless rows of sites under 4 Å apart. Each functional relaxed the atoms and the lattice itself, and went on downhill wherever a vibration at Γ was unstable, alone or with a strain, whose stiffness was taken from the learned potential. So only distortions with this cell's period were tried. Force constants are by central differences: along all 54 directions in PBEsol, and along the soft and polar ones (14 in r²SCAN+rVV10 and 14 in the LDA) in the others, with PBEsol's between the rest. Optical permittivities and Born charges are by perturbation theory, which VASP doesn't have for meta-GGAs. So each permittivity that is labelled r²SCAN+rVV10 has that functional's structure and forces, but PBEsol's optical part and Born charges on that structure. For fields of 1 MV/cm, the atoms are relaxed at fixed strain under the field's forces on their zero-field Born charges, with the symmetry that the field leaves. Gaps are on a finer mesh through Γ. A hybrid's is for the r²SCAN+rVV10 structure, as PBEsol's gap there plus the hybrid's change from it on a coarse mesh. The dielectric-dependent hybrid is PBE0 with its share of exact exchange set to 1 over PBEsol's mean optical permittivity there.", "definitions": "Permittivities are relative and at fixed strain, for one domain with classical ions at 0 K, and have no part from moving walls, hopping defects or carriers. a, b and c are the conventional axes of the ideal perovskite structure, as this cell deforms them. Where it shears them, values along a, b and c are along the three perpendicular directions that lie nearest to them. A mean is a third of the trace. A numerical range is for every force constant being 0.1 eV/Å² stiffer or softer, and a permittivity is given as over a value where a direction that carries a dipole is too flat to resolve. The permittivity between two fields is the change in electric displacement over the change in field, each applied to the relaxed cell. An axis's soft mode is the lowest transverse vibration that gives at least a tenth of the ions' permittivity along it, or else the one that gives most. Where several give about a tenth, a slight change in the forces can change which that is. A negative frequency is an imaginary one. A polar distortion is one that allows a polarisation which the ions on their ideal sites wouldn't, and may be only a dopant's off-centring. Shifts are from the nearest ideal sites, less the anions' mean shift. Their polarisation has no part from the electrons, and includes that of the atoms that move around a dopant or vacancy, which isn't ferroelectricity. Space groups hold within 0.012 Å, and coordinations are Hoppe's effective ones. A cell's framework is the bonds of the cations on Ti's sites, up to 1.3 times each one's mean length. The cell counts as its phase while it keeps most of the ideal framework's bonds, gains few others, and keeps roughly its shape, so it may be tilted, distorted, or rebuilt around a dopant.", "known_errors": ["Against measurements, where the first method is judged by marks that were set beforehand. In these checks alone, a cell with any polar distortion counts as having a 1/ε of 0, since none of the measured crystals is ferroelectric.", "1/ε of titanates and KTaO₃ at room temperature, in r²SCAN+rVV10, PBEsol and the LDA: 5 values are off by a mean 46%, 61% and 32%, or with signs −43%, −61% and −12% (mark 20%). That misses. Scored again afterwards, with each polar cell's own permittivity: 5 values are off by a mean 36%, 42% and 32%, or with signs −33%, −41% and −12%.", "1/ε of rutile, titanates and BaZrO₃ under 50 K, in r²SCAN+rVV10, PBEsol and the LDA: 6 values are off by a mean 32%, 49% and 31%, or with signs −27%, −49% and −2.7% (mark 20%). That misses.", "1/ε between undoped oxides or their axes, in r²SCAN+rVV10, PBEsol and the LDA: 20 changes are off by 23%, 24% and 26% of their mean size (mark 50%); the sign is right in 20, 20 and 20 of 20 (mark 80%). That passes. Scored again afterwards, with each polar cell's own permittivity: 20 changes are off by 24%, 26% and 26% of their mean size; the sign is right in 20, 19 and 20 of 20.", "1/ε with doping or alloying, in rutile, perovskites and MgO, where Al in rutile has only a sign, in r²SCAN+rVV10, PBEsol and the LDA: 7 changes are off by 132%, 122% and 136% of their mean size (mark 50%); the sign is right in 8, 5 and 7 of 10 (mark 80%). That misses. Scored again afterwards, with each polar cell's own permittivity: 7 changes are off by 62%, 72% and 63% of their mean size; the sign is right in 8, 6 and 7 of 10.", "Whether a crystal, alloy or strained film is ferroelectric when cold, in r²SCAN+rVV10, PBEsol and the LDA: it's right in 17, 15 and 17 of 19 (mark 80%). That passes.", "SrTiO₃'s permittivity between ±1 MV/cm at room temperature, from a fit that is probably extrapolated, and which of two directions in rutile a field lowers more, in r²SCAN+rVV10, PBEsol and the LDA: 1 value is off by 39%, 54% and 17%, or with signs 39%, 54% and 17% (mark 30%); the sign is right in 1, 1 and 1 of 1 (mark 100%). That misses.", "Undoped oxides' soft modes at room temperature, in r²SCAN+rVV10, PBEsol and the LDA: 11 values are off by a mean 17%, 27% and 15%, or with signs −14%, −27% and −9% (mark 15%). That misses.", "Undoped oxides' lattice constants at room temperature, in r²SCAN+rVV10, PBEsol and the LDA: 12 values are off by a mean 0.2%, 0.3% and 1.2%, or with signs −0.2%, −0.3% and −1.2% (mark 0.5%). That passes.", "Undoped oxides' optical permittivity, which for the first method is PBEsol's on its structure, in r²SCAN+rVV10, PBEsol and the LDA: 7 values are off by a mean 15%, 16% and 15%, or with signs 15%, 16% and 15% (mark 10%). That misses.", "Undoped oxides' gaps, mostly optical ones, in HSE06, the dielectric-dependent hybrid, r²SCAN+rVV10, PBEsol and the LDA: 18 values are off by a mean 8%, 6%, 29%, 42% and 40%, or with signs −2.6%, 3.0%, −29%, −42% and −40% (mark 10%); 11 changes are off by 38%, 20%, 38%, 48% and 43% of their mean size (mark 50%); the sign is right in 10, 11, 10, 9 and 10 of 11 (mark 80%). That passes.", "Undoped SrTiO₃ is slightly ferroelectric here in r²SCAN+rVV10 and PBEsol, but not in the LDA, so a change that undoes this can raise its permittivity. The real crystal isn't polar even when cold, because of its ions' quantum motion, which is left out here.", "A ferroelectric cell's permittivity is that of one frozen domain. So a dopant or strain that makes it more polar can lower it here, and yet raise it at room temperature, by bringing the Curie point nearer. No such permittivity has a check against measurements.", "A finer k-mesh moved a soft mode's force constant by up to 0.1 eV/Å² in rutile, anatase and SrTiO₃, which is about 3% of a permittivity of 100, and 30% of one of 1,000. Equivalent axes can differ by as much. Four cases were repeated whole on finer meshes, which moved their gaps by under 1%.", "In the first 63 repeats in Quantum ESPRESSO, with other potentials, PBEsol's 1/ε differed by a median 3%. Soft crystals differed more: KTaO₃'s permittivity was about 330 here and 2,500 there, and BaO's 109 and 75.", "A doped cell is one arrangement, and not an average over them. So the arrangement, and the cell's shape, can decide the sign of a change, and of a trend with the share.", "The learned potential slightly favours polar forms. Of the first 135 cells that were searched again from another seed, two ended lower, by 1 and 4 meV per formula unit. "], "static_permittivity_along_a_b_c": {"r²SCAN+rVV10": [21.3, 24.1, 16.5], "PBEsol": [22.6, 25.4, 16.9], "LDA": [20.7, 23.3, 15.9]}, "mean_static_permittivity": {"r²SCAN+rVV10": 20.6, "PBEsol": 21.6, "LDA": 20.0}, "principal_static_permittivities": {"r²SCAN+rVV10": [16.5, 19.1, 26.3], "PBEsol": [16.9, 20.0, 28.0], "LDA": [15.9, 18.5, 25.5]}, "optical_permittivity_along_a_b_c": {"PBEsol on the r²SCAN+rVV10 structure": [4.56, 4.47, 4.16], "PBEsol": [4.55, 4.46, 4.17], "LDA": [4.58, 4.49, 4.2]}, "along b (the most polarisable axis in PBEsol)": {"static_permittivity's_numerical_range": {"r²SCAN+rVV10": [23.4, 25.3], "PBEsol": [24.6, 26.4], "LDA": [22.6, 24.3]}, "permittivity_between_fields_of_±1_MV_per_cm": {"r²SCAN+rVV10": 24.0, "PBEsol": 25.3, "LDA": 23.2}, "polarisation_gained_in_each_field_uC_per_cm2": {"r²SCAN+rVV10": [2.04, 2.04], "PBEsol": [2.15, 2.15], "LDA": [1.96, 1.97]}, "energy_stored_in_each_field_J_per_cm3": {"r²SCAN+rVV10": [1.01, 1.02], "PBEsol": [1.08, 1.07], "LDA": [0.98, 0.98]}}, "soft_mode_along_a_b_c_per_cm": {"r²SCAN+rVV10": [222, 148, 139], "PBEsol": [220, 143, 139], "LDA": [244, 151, 144]}, "its_share_of_the_ions'_permittivity": {"r²SCAN+rVV10": [0.14, 0.14, 0.23], "PBEsol": [0.13, 0.15, 0.33], "LDA": [0.29, 0.12, 0.23]}, "the_cell's_lowest_and_highest_optical_vibration_per_cm": {"PBEsol": [60, 764]}, "gap_eV": {"r²SCAN+rVV10": 2.98, "PBEsol": 2.67, "LDA": 2.62, "HSE06": 4.14, "dielectric-dependent hybrid": 4.68}, "dielectric-dependent_hybrid's_share_of_exact_exchange": 0.227, "space_group": {"r²SCAN+rVV10": "Pm, with a polar distortion", "PBEsol": "Pm, with a polar distortion", "LDA": "Pm, with a polar distortion"}, "a_b_c_A": {"r²SCAN+rVV10": [4.064, 4.052, 4.217], "PBEsol": [4.047, 4.043, 4.218], "LDA": [4.011, 4.002, 4.176]}, "angles_deg": {"r²SCAN+rVV10": [90.0, 90.0, 89.8], "PBEsol": [90.0, 90.0, 89.8], "LDA": [90.0, 90.0, 89.8]}, "volume_per_formula_unit_A3": {"r²SCAN+rVV10": 69.44, "PBEsol": 69.01, "LDA": 67.04}, "mean_polar_shift_of_Ti_along_a_b_c_A": {"r²SCAN+rVV10": [0.056, -0.03, 0.0], "PBEsol": [0.056, -0.033, 0.0], "LDA": [0.058, -0.034, 0.0]}, "polarisation_of_the_ions'_shifts_by_formal_charges_uC_per_cm2": {"r²SCAN+rVV10": 2.3, "PBEsol": 2.2, "LDA": 2.2}, "mean_angle_at_the_anions_that_join_octahedra_deg": {"r²SCAN+rVV10": 154.0, "PBEsol": 153.1, "LDA": 152.7}, "what_explains_them_in_r²SCAN+rVV10": {"by_element": {"Sr": {"mean_bond_A": 2.596, "shortest_bond_A": 2.416, "coordination": 6.2, "largest_shift_A": 0.29, "mean_PBEsol_born_charge_along_a_b_c_e": [2.54, 2.28, 2.57]}, "Ti": {"mean_bond_A": 1.907, "shortest_bond_A": 1.886, "coordination": 5.0, "largest_shift_A": 0.29, "mean_PBEsol_born_charge_along_a_b_c_e": [5.33, 5.3, 3.46]}, "Y": {"mean_bond_A": 2.24, "shortest_bond_A": 2.173, "coordination": 5.9, "largest_shift_A": 0.06, "mean_PBEsol_born_charge_along_a_b_c_e": [4.36, 4.44, 4.19]}, "O": {"largest_shift_A": 0.57, "mean_PBEsol_born_charge_along_a_b_c_e": [-2.69, -2.6, -2.33]}}, "framework's_bonds": {"ideal": 22, "lost": 0, "new": 0}, "cations_on_the_sites_beside_each_anion_vacancy": ["Ti Ti"], "valence_edge": {"over_the_mean_potential_at_the_oxygen_cores_eV": 121.96, "elements'_shares": {"O": 0.96}}, "conduction_edge": {"over_the_mean_potential_at_the_oxygen_cores_eV": 124.94, "elements'_shares": {"Ti": 0.56, "O": 0.24, "Sr": 0.18}}}, "changes": {"from": "perovskite SrTiO₃, stress-free", "1000 over the mean static permittivity": {"r²SCAN+rVV10": 47.0, "PBEsol": 43.1, "LDA": 48.6, "methods_agree_on_the_sign": "yes"}, "the permittivity between fields of ±1 MV/cm along the most polarisable axis": {"r²SCAN+rVV10": -215.0, "PBEsol": -241.7, "LDA": -171.8, "methods_agree_on_the_sign": "yes"}, "the gap, in eV": {"r²SCAN+rVV10": 0.6, "PBEsol": 0.55, "LDA": 0.64, "HSE06": 0.65, "dielectric-dependent hybrid": 1.26, "methods_agree_on_the_sign": "yes"}}, "r²SCAN+rVV10_structure": {"cell_A": [[4.071, 4.059, 0.0], [4.058, -4.046, 0.0], [0.0, 0.0, -8.433]], "fractional_positions": {"Sr": "0.9742 0.0331 0.5000; 0.0238 0.9567 0.0000; 0.4900 0.4812 0.5000; 0.5240 0.5018 0.0000", "Ti": "0.0020 0.5123 0.7160; 0.0020 0.5123 0.2840", "Y": "0.4982 0.9916 0.7528; 0.4982 0.9916 0.2472", "O": "0.9976 0.5971 0.5000; 0.2143 0.2558 0.6952; 0.5282 0.9086 0.5000; 0.2143 0.2558 0.3048; 0.4498 0.0869 0.0000; 0.2452 0.6938 0.8045; 0.2452 0.6938 0.1955; 0.7590 0.2832 0.7226; 0.7876 0.7304 0.8091; 0.7590 0.2832 0.2774; 0.7876 0.7304 0.1909"}}, "run_times": ["a search with the learned potential PET-MAD (19 atoms): 83 s on 16 vCPUs (AMD EPYC).", "a search with the learned potential PET-MAD (19 atoms): 107 s on 32 vCPUs (Intel Xeon).", "PBEsol relaxation in VASP, 7 runs (19 atoms): 154 to 370 s each on 16 vCPUs (AMD EPYC, Intel Xeon).", "PBEsol forces on displaced atoms in VASP, 4 runs (19 atoms): 760 to 1,116 s each on 16 vCPUs (AMD EPYC, Intel Xeon).", "r²SCAN+rVV10 relaxation in VASP (19 atoms): 915 s on 16 vCPUs (AMD EPYC).", "PBEsol permittivity and Born charges by perturbation theory in VASP, 2 runs (19 atoms): 845 to 932 s each on 16 vCPUs (AMD EPYC).", "r²SCAN+rVV10 forces on displaced atoms in VASP, 4 runs (19 atoms): 801 to 1,192 s each on 16 vCPUs (AMD EPYC, Intel Xeon).", "r²SCAN+rVV10 relaxation under constant forces in VASP, 3 runs (19 atoms): 618 to 1,466 s each on 16 vCPUs (AMD EPYC).", "r²SCAN+rVV10 levels on a fine mesh in VASP (19 atoms): 339 s on 16 vCPUs (AMD EPYC).", "PBEsol relaxation under constant forces in VASP, 2 runs (19 atoms): 194 to 223 s each on 16 vCPUs (AMD EPYC, Intel Xeon).", "PBEsol levels on a fine mesh in VASP, 2 runs (19 atoms): 175 to 191 s each on 16 vCPUs (AMD EPYC).", "LDA relaxation in VASP (19 atoms): 341 s on 16 vCPUs (AMD EPYC).", "LDA forces on displaced atoms in VASP, 2 runs (19 atoms): 127 to 741 s each on 16 vCPUs (Intel Xeon).", "LDA permittivity and Born charges by perturbation theory in VASP (19 atoms): 617 s on 16 vCPUs (AMD EPYC).", "LDA relaxation under constant forces in VASP, 2 runs (19 atoms): 148 to 151 s each on 16 vCPUs (AMD EPYC).", "LDA levels on a fine mesh in VASP (19 atoms): 247 s on 16 vCPUs (AMD EPYC).", "HSE06 single point in VASP (19 atoms): 395 s on 32 vCPUs (AMD EPYC).", "dielectric-dependent hybrid single point in VASP (19 atoms): 473 s on 32 vCPUs (AMD EPYC)."]}